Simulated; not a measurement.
{"formula": "C17H9Cl2NO3Pb", "space_group": "P-1", "property": "Bader charges", "method": {"name": "r²SCAN+rVV10, with Bader's analysis of the density", "program": "our DFT code", "known_error": "In our tests on over 100 crystals, our DFT code's and VASP's mean charges of an element differed by 0.01 e in the median, and by about 0.3 e at most, in perchlorates, where our DFT code's match a calculation with all the electrons."}, "notes": ["Sites are numbered by element in the order of the structure's list, and are given only where an element's atoms differ by 0.05 e or more.", "A Bader charge is not an oxidation state: in a salt it's usually smaller, and in an alloy it also counts how the atoms share the space.", "Our own script averages the atoms' charges, and gives any maximum of the density on a bond between two like atoms of a non-metal or metalloid to those atoms.", "The values leave out spin–orbit coupling."], "caution": "The crystal's structure or ground state is in some doubt; see the notes after the results.", "values": {"mean_charges_e": {"N": -1.32, "H": 0.1, "Pb": 1.33, "C": 0.23, "O": -1.15, "Cl": -0.7}, "charges_of_unlike_sites_e": {"H1": 0.13, "H2": 0.12, "H3": 0.11, "H4": 0.1, "H5": 0.12, "H6": 0.07, "H7": 0.08, "H8": 0.08, "H9": 0.09, "C1": 0.07, "C2": 0.5, "C3": 0.93, "C4": -0.02, "C5": 0.02, "C6": 0.55, "C7": 0.53, "C8": 0.0, "C9": 0.07, "C10": 0.55, "C11": -0.02, "C12": -0.03, "C13": -0.04, "C14": 0.94, "C15": -0.03, "C16": -0.04, "C17": -0.02, "O1": -1.12, "O2": -1.11, "O3": -1.2}, "mean_basin_volumes_Å3": {"N": 14.1, "H": 6.1, "Pb": 25.6, "C": 9.2, "O": 15.1, "Cl": 34.0}}, "structure": {"cell": {"a": 7.074, "b": 10.049, "c": 11.216, "alpha": 102.84, "beta": 102.18, "gamma": 99.56}, "sites": [["N", "2i", 0.2392, 0.3054, 0.1707], ["H", "2i", 0.036, 0.9217, 0.6254], ["H", "2i", 0.1442, 0.7814, 0.2194], ["H", "2i", 0.1736, 0.5789, 0.0543], ["H", "2i", 0.203, 0.3301, -0.009], ["H", "2i", 0.2575, 0.6203, 0.7247], ["H", "2i", 0.3249, 0.4749, 0.8657], ["H", "2i", 0.302, 0.9764, 0.6584], ["H", "2i", 0.3562, 0.1459, 0.5562], ["H", "2i", 0.3699, 0.2336, 0.7869], ["Pb", "2i", 0.3143, 0.0647, 0.1029], ["C", "2i", 0.1684, 0.7193, 0.2864], ["C", "2i", 0.1732, 0.7682, 0.4102], ["C", "2i", 0.1691, 0.8992, 0.5988], ["C", "2i", 0.188, 0.5181, 0.123], ["C", "2i", 0.1909, 0.5797, 0.2482], ["C", "2i", 0.2088, 0.3816, 0.088], ["C", "2i", 0.1998, 0.6875, 0.4985], ["C", "2i", 0.2208, 0.4981, 0.3371], ["C", "2i", 0.2282, 0.5526, 0.4677], ["C", "2i", 0.2482, 0.362, 0.2922], ["C", "2i", 0.2646, 0.4681, 0.556], ["C", "2i", 0.2762, 0.5165, 0.6854], ["C", "2i", 0.2957, 0.3322, 0.5118], ["C", "2i", 0.2973, 0.2769, 0.3806], ["C", "2i", 0.3137, 0.4323, 0.7661], ["C", "2i", 0.3321, 0.2485, 0.5951], ["C", "2i", 0.3399, 0.2971, 0.7216], ["O", "2i", 0.1518, 0.8954, 0.4688], ["O", "2i", 0.191, 0.7631, 0.6115], ["O", "2i", 0.3422, 0.1629, 0.3445], ["Cl", "2i", 0.0777, 0.0515, 0.8713], ["Cl", "2i", 0.3844, 0.7798, 0.9749]], "relaxed_in": "r²SCAN+rVV10", "starting_structure": "a measured one from the Crystallography Open Database"}, "ground_state": {"method": "r²SCAN+rVV10", "program": "our DFT code", "energy_above_hull_meV_per_atom": 242, "magnetic_order": "none"}, "notes_on_the_results": {"notes": ["The remaining notes are on the crystal's structure and ground state.", "Its volume ends 5% smaller than in the measured structure from which it began. The calculation leaves out thermal and zero-point expansion.", "Spin–orbit coupling narrows the gap in r²SCAN+rVV10 little, if at all. In our tests on such compounds of Pb, Bi or Po, that gap was typically 20 to 30% narrower than HSE06's, which may itself be too wide."]}, "run_times": {"this_property": ["Our DFT code, r²SCAN+rVV10 single point with Bader charges (66 atoms, 60 k-points): 51 s on 16 vCPUs (AMD EPYC)."]}}